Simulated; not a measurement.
{"formula": "Ca2Zr3O8", "space_group": "C2/m", "property": "point defect", "of": {"defect": "interstitial Ca"}, "method": {"name": "r²SCAN supercell at one k-point, searched from several starting structures in PBEsol, relaxed in VASP, given its energies by single points in our DFT code, corrected for its size, and set against HSE06's band edges", "program": "VASP 6.6.1 for the supercells' structures, with our DFT code for their energies, our DFT code for the band edges and the permittivity, and pydefect 0.10.1 for the correction", "known_error": "This sort of defect wasn't checked systematically, but donors' levels deeper than 0.1 eV were 0.4 eV from measured ones on average, and anion vacancies' 0.6 eV; formation energies were 0.5 eV off for Schottky and Frenkel pairs, nearly all in halides, and a like calculation of neutral oxygen vacancies was 0.8 eV off. All those tests but the oxygen vacancies' had VASP's energies for the supercells, and not our DFT code's. The cells weren't relaxed again in our DFT code, which would usually change the energies only slightly. A capture's relaxation and emission peak are more sensitive to that."}, "notes": ["Charges from +2 to 0 were calculated, in a supercell of 65 atoms whose images lie 9.7 Å apart. There, at one mean-value k-point, away from Γ, VASP relaxed six defect structures with PBEsol, and then, with r²SCAN, the best at each charge that the defect held. A relaxation stops, often at its first step in the second functional, once it is predicted to gain under 4 meV more in the first or 8 meV in the second, and that gain is counted. One that runs out of steps may have up to 50 meV left. The size correction (after Kumagai and Oba) uses a static permittivity of 10.7 to 19.2 by axis.", "Only its likeliest places were calculated, so a lower one may have been missed. Only the nearest neighbours are listed, so longer bonds may be left out. HSE06 often makes so wide a gap too narrow, by a few tenths of an eV or, in the widest, by over 2 eV, so levels may lie further from one edge or both than is given, and one just inside the true gap may be missed. The edges' error also passes into the formation energies of charged states, and of those with a shallow or localised carrier.", "The remaining notes are on the crystal's structure and ground state.", "The gap in r²SCAN is typically 20 to 30% too narrow, by our tests."], "caution": "Some of these results are doubtful; see the notes after them.", "structure": {"cell": {"a": 11.301, "b": 6.514, "c": 5.422, "beta": 111.2}, "sites": [["Ca", "4i", 0.2799, 0, 0.849], ["Zr", "2a", 0, 0, 0], ["Zr", "4h", 0, 0.2639, 0.5], ["O", "4i", 0.1017, 0, 0.4138], ["O", "4i", 0.3968, 0, 0.5687], ["O", "8j", 0.1109, 0.2185, 0.8974]], "relaxed_in": "r²SCAN", "starting_structure": "a calculated one from the Open Quantum Materials Database"}, "values": {"host_band_gap_eV": 5.39, "stable_charges": [2, 1, 0], "further_charges_may_be_stable": true, "transition_levels": [{"charges": "+2/+1", "above_valence_band_eV": 4.46, "below_conduction_band_eV": 0.94, "kind": "electron localised at the defect"}, {"charges": "+1/0", "above_valence_band_eV": null, "below_conduction_band_eV": null}], "formation_energy_with_fermi_level_at_valence_band_top_eV": {"+2": -7.25, "+1": -2.79, "0": null}, "formation_energy_with_fermi_level_in_mid_gap_eV": -1.85, "growth_for_these_energies": {"favours_the_defect": "most", "chemical_potentials_from_elements_at_0_K_eV": {"Ca": -1.3}, "in_equilibrium_with": ["the phases into which the crystal would decompose, in its place", "solid Ca₂Zr₇O₁₆ (structure by analogy)", "solid CaZrO₃ from the Materials Project", "solid ZrO (structure by analogy)"]}, "opposite_growth": {"chemical_potentials_from_elements_at_0_K_eV": {"Ca": -5.63}, "in_equilibrium_with": ["the phases into which the crystal would decompose, in its place", "O₂ gas at 1000 K and 1 bar", "solid Ca₂Zr₇O₁₆ (structure by analogy)", "solid CaZrO₃ from the Materials Project"], "adds_to_formation_energy_eV": 4.33}, "unpaired_electrons": {"+2": 0, "+1": 1}, "capture_of_a_carrier": {"charge_before": 1, "captures": "hole", "zero_phonon_line_eV": 4.46, "relaxation_energy_eV": 1.06, "mean_phonon_energy_meV": 63, "huang_rhys_factor": 16.7, "classical_barrier_to_nonradiative_capture_eV": 2.72, "emission_peak_if_radiative_eV": 3.4, "emission_width_at_300_K_eV": 0.67}}, "ground_state": {"method": "r²SCAN", "program": "our DFT code", "energy_above_hull_meV_per_atom": 59, "magnetic_order": "none"}, "notes_on_the_results": {"notes": ["Aligned by the mean electrostatic potential, HSE06's valence-band top lies 0.72 eV below r²SCAN's, and its conduction-band bottom 0.36 eV above r²SCAN's, whose gap is 4.32 eV with the supercell's settings. Unless it is said below, a deep level stays put while those edges move, so its depth changes by that edge's shift.", "The formation energies and levels are from single points in our DFT code with r²SCAN, at the same k-point, on the structures that VASP relaxed: the perfect cell's and the defect's at charges of +2, +1 and 0, and also as the trapped electron distorts it. The elements' energies are our DFT code's too, as the chemical potentials are. The structures, the spins, the orbitals that decide which states count, the band masses and the relaxation that follows a capture are VASP's. So are r²SCAN's own gap and band edges above, and the energy by which the perfect crystal traps a carrier, which therefore compares only roughly with the energies here.", "At the level (+2/+1) the electron is localised on a pair of Zr that were 3.20 Å apart. Its energy is taken from the orbital that it fills, in the distorted cell with that orbital empty, since r²SCAN would spread it out, and moves with the conduction-band bottom from r²SCAN to HSE06. The level (+1/0) isn't given: a further electron may well be held like the one before it, but this method can't show how deeply. It isn't known whether the defect can turn negative.", "At a charge of +2, it has 6 O at 2.24 to 2.58 Å, and one Ca atom has moved 1.7 Å away from it. At a charge of +1 the defect has the localised electron. It is shared by two Zr, which close from 3.20 to 3.04 Å and hold 46% and 26% of its orbital.", "These energies put the crystal 59 meV per atom above its competing phases of other formulas, so it is taken as level with them, which narrows the chemical potentials' range or fixes them. From its element at 0 K, whatever else that would form, it costs 1.30 eV less.", "At a charge of +1 the defect can capture a hole from the valence-band top, which frees 4.46 eV. The atoms then move, by 2.0 amu^½ Å in mass-weighted distance, and give 1.06 eV to phonons, so the emission peaks at 3.40 eV. Of that relaxation, 0.42 eV is the correction for the cell's size, mostly for the ions' polarisation beyond it. The motion and its forces are only those within the cell. By the forces that set off that motion, the phonons' mean energy is 63 meV, and so the Huang–Rhys factor is 17. That makes the band 0.61 eV wide at half its height in the cold, and 0.67 eV at 300 K. The two states' parabolas cross 2.7 eV up, which is the classical barrier to capture without light. Any error in HSE06's gap passes into these energies. Stiff modes rule the phonons' mean energy, so the Huang–Rhys factor is a lower bound. The hole is taken from its band's edge, though by this method it first traps itself in this crystal, by 0.78 eV, which would lower the zero-phonon line by as much. In our tests in GaN, this method's emission peaks were 0.15 to 0.9 eV too low.", "These further numbers aren't settled. A state at a charge of 0 isn't counted, since this method can't put a further, loosely held electron on the same footing as the trapped first one. If it is counted, then by r²SCAN's own states, at +2, +1 and 0, without the trapped one, (+1/0) lies 0.07 eV below the conduction-band bottom. A carrier in a wide orbital is counted from its band edge there, and moves with it from r²SCAN to HSE06. The energy of so spread an electron depends on the cell. At its one k-point, the perfect crystal's lowest empty level lies 0.17 eV above the conduction-band bottom.", "By this method an electron also traps itself in the perfect crystal, by 0.31 eV, so no more than the rest of its depth binds it to the defect.", "These numbers aren't settled, and are only for information. With the Fermi level at the valence-band top, the formation energy came out at 2.54 eV or less at a charge of 0. A bound isn't a run's energy, but that of the next charge with a weakly bound carrier added.", "O₂ is taken as no richer than at 1000 K and 1 bar, and all else is at 0 K. With the Fermi level less than 3.62 eV above the valence-band top its energy is below zero, so it would form until it had pushed the Fermi level back. No growth is in equilibrium with so unstable a crystal. Its own atoms' chemical potentials are on average 0.06 eV higher than those that are used, and one element's may be many times that, which would shift the formation energies, but not the levels.", "The remaining notes are on the crystal's structure and ground state.", "Learned potentials relaxed some other structures of this formula and put them higher, and DFT didn't calculate them, so one may still be lower."]}, "run_times": {"this_property": ["Our DFT code, r²SCAN single point, 6 runs: from 6 s (13 atoms, 60 k-points) to 1.7 min (66 atoms, 1 k-point, spin-polarised, charged cell) on 4 vCPUs (Intel Xeon), summing to 4.3 min.", "Our DFT code, HSE06 single point with band energies (13 atoms, 30 k-points, bands at 6 k-points): 40 s on 16 vCPUs (AMD EPYC).", "Our DFT code, r²SCAN single point with band energies (13 atoms, 135 k-points, bands at 4 k-points): 13 s on 4 vCPUs (Intel Xeon 6975P-C).", "Our DFT code, r²SCAN DFPT Γ-point phonons, permittivity and Born charges with their ground state (13 atoms, 60 k-points, further k-points of its own for the field's response): 16 s on 16 vCPUs (AMD EPYC).", "pydefect, finite-size charge corrections, 15 runs: 2 to 5 s each on 4 vCPUs, summing to 37 s.", "Our DFT code, r²SCAN single point with band energies (13 atoms, 135 k-points, bands at 15 k-points): 42 s on 4 vCPUs (Intel Xeon).", "Its runs, timed or not, include those on the perfect crystal, and any on an element, but not those behind its hull of competing phases."]}}